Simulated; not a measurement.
{"series": "Loss of an alkene from X in SbX3, in the gas", "what_changes": "the ligand X", "about": "These values are gathered from the members' own records, and the series may have further members that aren't given here. A pair of members is compared in the methods that have both. The methods disagree on it if two put it in opposite orders, each by more than any stated margin, and it's otherwise too close to tell if one is within that margin. Signs are counted likewise. A percentage is null where the mean size is within the margin. Agreement between methods doesn't show that they're right.", "quantities": [{"quantity": "the reaction's enthalpy at 298 K, in kJ/mol", "methods_and_checks": ["Single points, in Gaussian bases, on PBE0-D3(BJ) structures, with shared vibrational and spin–orbit terms. CCSD(T) is in a triple-zeta basis, with MP2's correction to quadruple zeta. A member may never have been made. The check that follows covers only the members that are marked as within it. On 16 measured enthalpies of reductive elimination (of H2, CH4, SiH4 or a halogen, mostly from groups 13 and 14), ωB97M-V is off by a mean of 11 kJ/mol (3.7%), and passes the marks that were set beforehand."], "members": [{"member": "Sb(NHtBu)3 (X = NHtBu, tert-butylamido)", "ωB97M-V": 62.4, "PBE0-D3(BJ)": 66.8, "r²SCAN-D4": 58.6, "ωB97M(2)": 65.8, "CCSD(T)": 62.5}, {"member": "Sb(NEtMe)3 (X = NEtMe, ethylmethylamido)", "ωB97M-V": 79.7, "PBE0-D3(BJ)": 93.5, "r²SCAN-D4": 83.8, "ωB97M(2)": 82.2, "CCSD(T)": 76.8}, {"member": "Sb(NEt2)3 (X = NEt2, diethylamido)", "ωB97M-V": 77.3, "PBE0-D3(BJ)": 89.3, "r²SCAN-D4": 79.4, "ωB97M(2)": 79.1, "CCSD(T)": 73.9}, {"member": "Sb(NiPr2)3 (X = NiPr2, diisopropylamido)", "ωB97M-V": 47.3, "PBE0-D3(BJ)": 53.7, "r²SCAN-D4": 42.7, "ωB97M(2)": 47.4}, {"member": "Sb(OEt)3 (X = OEt, ethoxo)", "ωB97M-V": 54.1, "PBE0-D3(BJ)": 65.6, "r²SCAN-D4": 59.0, "ωB97M(2)": 56.1, "CCSD(T)": 51.2}, {"member": "Sb(OiPr)3 (X = OiPr, isopropoxo)", "ωB97M-V": 59.4, "PBE0-D3(BJ)": 66.7, "r²SCAN-D4": 61.2, "ωB97M(2)": 62.0, "CCSD(T)": 58.6}, {"member": "Sb(OtBu)3 (X = OtBu, tert-butoxo)", "ωB97M-V": 60.7, "PBE0-D3(BJ)": 63.3, "r²SCAN-D4": 60.8, "ωB97M(2)": 63.2, "CCSD(T)": 60.8}], "agreement": {"margin": 4.0, "all methods": {"on_each_member's_sign": {"agree": 7, "disagree": 0}, "on_each_pair's_order": {"agree": 14, "disagree": 0, "too_close_to_tell": 7}}, "PBE0-D3(BJ) against ωB97M-V": {"on_each_member's_sign": {"agree": 7, "disagree": 0}, "on_each_pair's_order": {"agree": 14, "disagree": 0, "too_close_to_tell": 7}, "mean_difference": 8.29, "mean_absolute_difference_as_percent_of_the_mean_size": 13.2, "mean_absolute_difference_in_changes_between_members_as_percent_of_their_mean_size": 36.8}, "r²SCAN-D4 against ωB97M-V": {"on_each_member's_sign": {"agree": 7, "disagree": 0}, "on_each_pair's_order": {"agree": 14, "disagree": 0, "too_close_to_tell": 7}, "mean_difference": 0.657, "mean_absolute_difference_as_percent_of_the_mean_size": 4.9, "mean_absolute_difference_in_changes_between_members_as_percent_of_their_mean_size": 31.6}, "ωB97M(2) against ωB97M-V": {"on_each_member's_sign": {"agree": 7, "disagree": 0}, "on_each_pair's_order": {"agree": 17, "disagree": 0, "too_close_to_tell": 4}, "mean_difference": 2.13, "mean_absolute_difference_as_percent_of_the_mean_size": 3.4, "mean_absolute_difference_in_changes_between_members_as_percent_of_their_mean_size": 8.2}, "CCSD(T) against ωB97M-V": {"on_each_member's_sign": {"agree": 6, "disagree": 0}, "on_each_pair's_order": {"agree": 11, "disagree": 0, "too_close_to_tell": 4}, "mean_difference": -1.63, "mean_absolute_difference_as_percent_of_the_mean_size": 2.6, "mean_absolute_difference_in_changes_between_members_as_percent_of_their_mean_size": 15.6}}}, {"quantity": "the saddle point's enthalpy over the separate reactants at 298 K, in kJ/mol", "methods_and_checks": ["Single points, in Gaussian bases, on PBE0-D3(BJ) structures, with shared vibrational and spin–orbit terms. CCSD(T) is in a triple-zeta basis, with MP2's correction to quadruple zeta. A member may never have been made. The check that follows covers only the members that are marked as within it. A check on 9 measured activation energies (of β-hydride elimination from alkyls of B, Al and Ga, and of the decay of SiH4, Si2H6 and GeH4) missed its marks, as only 5 gave a saddle in PBE0. With ωB97M-V added for such saddles, 9 of the same cases give one, and ωB97M-V is off by a mean of 10 kJ/mol (6.3%), and most on Si2H6, whose saddle lies under its products. Its changes between like molecules are 83% off, and too few are clear for a verdict."], "members": [{"member": "Sb(NHtBu)3 (X = NHtBu, tert-butylamido)", "ωB97M-V": 271.7, "PBE0-D3(BJ)": 262.2, "r²SCAN-D4": 258.0, "ωB97M(2)": 275.0, "CCSD(T)": 273.7}, {"member": "Sb(NEtMe)3 (X = NEtMe, ethylmethylamido)", "ωB97M-V": 261.7, "PBE0-D3(BJ)": 251.2, "r²SCAN-D4": 243.0, "ωB97M(2)": 261.3, "CCSD(T)": 257.4}, {"member": "Sb(NEt2)3 (X = NEt2, diethylamido)", "ωB97M-V": 260.9, "PBE0-D3(BJ)": 251.5, "r²SCAN-D4": 245.1, "ωB97M(2)": 261.5, "CCSD(T)": 258.2}, {"member": "Sb(NiPr2)3 (X = NiPr2, diisopropylamido)", "ωB97M-V": 265.5, "PBE0-D3(BJ)": 257.3, "r²SCAN-D4": 251.2, "ωB97M(2)": 266.3}, {"member": "Sb(OEt)3 (X = OEt, ethoxo)", "ωB97M-V": 252.6, "PBE0-D3(BJ)": 246.6, "r²SCAN-D4": 232.0, "ωB97M(2)": 251.5, "CCSD(T)": 253.4}, {"member": "Sb(OiPr)3 (X = OiPr, isopropoxo)", "ωB97M-V": 243.0, "PBE0-D3(BJ)": 236.1, "r²SCAN-D4": 219.6, "ωB97M(2)": 242.1, "CCSD(T)": 246.3}, {"member": "Sb(OtBu)3 (X = OtBu, tert-butoxo)", "ωB97M-V": 226.7, "PBE0-D3(BJ)": 217.7, "r²SCAN-D4": 201.0, "ωB97M(2)": 226.4, "CCSD(T)": 232.1}], "agreement": {"margin": 4.0, "all methods": {"on_each_member's_sign": {"agree": 7, "disagree": 0}, "on_each_pair's_order": {"agree": 18, "disagree": 0, "too_close_to_tell": 3}}, "PBE0-D3(BJ) against ωB97M-V": {"on_each_member's_sign": {"agree": 7, "disagree": 0}, "on_each_pair's_order": {"agree": 19, "disagree": 0, "too_close_to_tell": 2}, "mean_difference": -8.5, "mean_absolute_difference_as_percent_of_the_mean_size": 3.3, "mean_absolute_difference_in_changes_between_members_as_percent_of_their_mean_size": 10.5}, "r²SCAN-D4 against ωB97M-V": {"on_each_member's_sign": {"agree": 7, "disagree": 0}, "on_each_pair's_order": {"agree": 19, "disagree": 0, "too_close_to_tell": 2}, "mean_difference": -18.9, "mean_absolute_difference_as_percent_of_the_mean_size": 7.4, "mean_absolute_difference_in_changes_between_members_as_percent_of_their_mean_size": 31.2}, "ωB97M(2) against ωB97M-V": {"on_each_member's_sign": {"agree": 7, "disagree": 0}, "on_each_pair's_order": {"agree": 19, "disagree": 0, "too_close_to_tell": 2}, "mean_difference": 0.286, "mean_absolute_difference_as_percent_of_the_mean_size": 0.4, "mean_absolute_difference_in_changes_between_members_as_percent_of_their_mean_size": 9.3}, "CCSD(T) against ωB97M-V": {"on_each_member's_sign": {"agree": 6, "disagree": 0}, "on_each_pair's_order": {"agree": 13, "disagree": 0, "too_close_to_tell": 2}, "mean_difference": 0.75, "mean_absolute_difference_as_percent_of_the_mean_size": 1.2, "mean_absolute_difference_in_changes_between_members_as_percent_of_their_mean_size": 23.4}}}]}